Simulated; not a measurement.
{"formula": "Pt2Zn11", "space_group": "I-43m", "property": "Bader charges", "method": {"name": "r²SCAN, with Bader's analysis of the density", "program": "our DFT code", "known_error": "In our tests on over 100 crystals, our DFT code's and VASP's mean charges of an element differed by 0.01 e in the median, and by about 0.3 e at most, in perchlorates, where our DFT code's match a calculation with all the electrons."}, "notes": ["Sites are numbered by element in the order of the structure's list, and are given only where an element's atoms differ by 0.05 e or more.", "A Bader charge is not an oxidation state: in a salt it's usually smaller, and in an alloy it also counts how the atoms share the space.", "Our own script averages the atoms' charges, and gives any maximum of the density on a bond between two like atoms of a non-metal or metalloid to those atoms.", "Electrons between the atoms, as in an electride, count as an atom's unless the density has a maximum there.", "The values leave out spin–orbit coupling."], "values": {"mean_charges_e": {"Pt": -1.22, "Zn": 0.22}, "charges_of_unlike_sites_e": {"Zn1": 0.32, "Zn2": 0.18, "Zn3": 0.21}, "mean_basin_volumes_Å3": {"Pt": 20.1, "Zn": 13.1}}, "structure": {"cell": {"a": 9.03}, "sites": [["Pt", "8c", 0.1734, 0.1734, 0.1734], ["Zn", "8c", 0.3909, 0.3909, 0.3909], ["Zn", "12e", 0.3575, 0, 0], ["Zn", "24g", 0.1871, 0.1871, 0.4624]], "relaxed_in": "r²SCAN", "starting_structure": "a calculated one from the Alexandria database"}, "ground_state": {"method": "r²SCAN", "program": "our DFT code", "energy_above_hull_meV_per_atom": 0, "magnetic_order": "none"}, "run_times": {"this_property": ["Our DFT code, r²SCAN single point with Bader charges (26 atoms, 7×7×7 k-mesh): 31 s on 16 vCPUs (Intel Xeon)."]}}